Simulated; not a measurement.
{"formula": "CaMg8Rh4", "space_group": "I4/mmm", "property": "Bader charges", "method": {"name": "r²SCAN, with Bader's analysis of the density", "program": "our DFT code", "known_error": "In our tests on over 100 crystals, our DFT code's and VASP's mean charges of an element differed by 0.01 e in the median, and by about 0.3 e at most, in perchlorates, where our DFT code's match a calculation with all the electrons."}, "notes": ["A Bader charge is not an oxidation state: in a salt it's usually smaller, and in an alloy it also counts how the atoms share the space.", "Our own script averages the atoms' charges, and gives any maximum of the density on a bond between two like atoms of a non-metal or metalloid to those atoms.", "Electrons between the atoms, as in an electride, count as an atom's unless the density has a maximum there."], "values": {"mean_charges_e": {"Ca": 1.32, "Mg": 1.38, "Rh": -3.09}, "mean_basin_volumes_Å3": {"Ca": 14.8, "Mg": 8.0, "Rh": 40.3}}, "structure": {"cell": {"a": 9.118, "c": 5.77}, "sites": [["Ca", "2a", 0, 0, 0], ["Mg", "8i", 0.3274, 0, 0], ["Mg", "8j", 0.2736, 0.5, 0], ["Rh", "8f", 0.25, 0.25, 0.25]], "relaxed_in": "r²SCAN", "starting_structure": "a calculated one from the Alexandria database"}, "ground_state": {"method": "r²SCAN", "program": "our DFT code", "energy_above_hull_meV_per_atom": 52, "magnetic_order": "none"}, "run_times": {"this_property": ["Our DFT code, r²SCAN single point with Bader charges (13 atoms, 360 k-points): 42 s on 4 vCPUs (Intel Xeon)."]}}